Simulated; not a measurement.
{"formula": "K2PbPuTe4", "space_group": "P2/m", "property": "electric field gradients and quadrupole couplings", "method": {"name": "r²SCAN+rVV10", "program": "dft", "known_error": "In our tests on 74 crystals, none a known magnet or with a U, 83 quadrupole couplings lay typically 10% from the measured ones, but small ones can be far off, and in four salts with nearly degenerate d orbitals Fe's Mössbauer splittings were mostly 1.6 to 3 times too large."}, "notes": ["The gradients are for atoms at rest. Vzz is the tensor's principal value of largest size. A coupling is the size of eQVzz/h, for the isotope's tabulated quadrupole moment Q (Stone, IAEA, INDC(NDS)-0833, 2021). A site's number counts its element's sites in the structure's order.", "Spin–orbit coupling is left out, which can move the gradients at and beside Pb, Pu and Te. In our tests it moved some heavy elements' by next to nothing, and Bi's in Bi₂Se₃ by over half.", "We haven't compared a gradient at Pb with measurement, so the known error doesn't cover it.", "The gradients are those of the magnetic state, whose order, uneven filling of the orbitals or slight distortion can give a site a gradient or an asymmetry that the structure's symmetry forbids. Where it makes a site's atoms differ, the largest is given. An NQR line leaves out the hyperfine field of that order, which would split it.", "The remaining notes are on the crystal's structure and ground state.", "A partly filled 5f shell has several states in r²SCAN, and a calculation can end in one that is up to 0.1 eV per atom above the lowest, with another gap and another ranking of the magnetic orders.", "Without spin–orbit coupling, the gap in r²SCAN+rVV10 of a compound of Pb, Bi or Po can be far wider than the real one, as it is in PbTe and Bi₂Te₃.", "r²SCAN+rVV10 can choose the wrong magnetic order, or give one to a crystal that really has none."], "caution": "The crystal's structure or ground state is in some doubt; see the notes after the results.", "values": {"sites": {"K1": {"Vzz_1e21_V_per_m2": -0.6, "asymmetry": 0.55, "Vzz_axis": "at 44° to its shortest bond (to Te)", "isotope": "39K", "quadrupole_coupling_size_MHz": 0.882, "highest_NQR_line_MHz": 0.462}, "K2": {"Vzz_1e21_V_per_m2": -0.87, "asymmetry": 0.38, "Vzz_axis": "at 44° to its shortest bond (to Te)", "isotope": "39K", "quadrupole_coupling_size_MHz": 1.27, "highest_NQR_line_MHz": 0.65}, "Pb": {"Vzz_1e21_V_per_m2": 3.8, "asymmetry": 0.29}, "Pu": {"Vzz_1e21_V_per_m2": null}, "Te1": {"Vzz_1e21_V_per_m2": -11.0, "asymmetry": 0.31}, "Te2": {"Vzz_1e21_V_per_m2": 8.17, "asymmetry": 0.32}}}, "structure": {"cell": {"a": 7.984, "b": 4.586, "c": 8.437, "beta": 107.91}, "sites": [["K", "1a", 0, 0, 0], ["K", "1e", 0.5, 0.5, 0], ["Pb", "1f", 0, 0.5, 0.5], ["Pu", "1g", 0.5, 0, 0.5], ["Te", "2m", 0.2558, 0, 0.7148], ["Te", "2n", 0.2751, 0.5, 0.289]], "relaxed_in": "r²SCAN+rVV10", "starting_structure": "a calculated one from the Alexandria database"}, "ground_state": {"method": "r²SCAN+rVV10", "program": "dft", "energy_above_hull_meV_per_atom": 24, "magnetic_order": "antiferromagnetic"}, "notes_on_the_results": {"notes": ["In 10²¹ V/m², Vzz comes out as +11.3 (asymmetry 0.10) at Pu. That isn't given as a value, since the f shell may be partly filled, and this calculation can't be relied on for which of its orbitals are filled.", "The remaining notes are on the crystal's structure and ground state.", "The ground state's moments on plutonium are the spins alone, without the orbital moments that spin–orbit coupling brings. The real moments on plutonium, and their order, may be quite different, or they may vanish."]}, "run_times": {"this_property": ["r²SCAN+rVV10 single point with electric field gradients (16 atoms, 64 k-points, spin-polarised): 7.0 min on 16 vCPUs (AMD EPYC)."]}}